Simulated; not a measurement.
{"formula": "MgFeF4", "space_group": "Cmmm", "property": "infrared spectrum", "method": {"name": "r²SCAN+U (U = 2.5 eV on Fe), from the harmonic vibrations at Γ and the Born charges, with those charges from Berry phases, and with the electronic permittivity in HSE06", "program": "dft", "known_error": "In our tests of r²SCAN on 200 measured infrared and Raman lines of 41 crystals, half of the frequencies were within 1.6% and nine in ten within 7%, soft ones worst, but no intensity was compared with a measurement; none of those tests was on a magnet."}, "notes": ["In our tests HSE06's electronic permittivity was 5% below the measured one in MnO, and 7 to 25% below PBEsol+U's in four oxides.", "By symmetry, the optical modes are 2Ag + 2B1g + B2g + B3g, seen in Raman spectra alone; and 3B1u + 3B2u + 3B3u, seen in infrared spectra alone.", "Only a few kinds of bond are examined in naming a mode's motion, so it may also stretch others.", "The magnetic order has less symmetry than the atoms, and the modes are averaged over its domains, so any splitting that it causes is left out.", "The lines are at their harmonic, transverse frequencies. Stability away from Γ wasn't calculated. Intensities are areas, averaged over directions and for a mole of the formula as it's written. A relative one has the largest as 100, and is null where symmetry forbids the line. Brackets give the direction of the field that is absorbed. Only the main shares of the kinetic energy are given.", "The remaining notes are on the crystal's structure and ground state.", "In our tests on five chlorides and bromides, the gap in r²SCAN with a U was up to 1.5 eV too narrow. We have tested no fluoride, whose gap may be several eV too narrow.", "r²SCAN+U can choose the wrong magnetic order, or give one to a crystal that really has none."], "caution": "The crystal's structure or ground state is in some doubt; see the notes after the results.", "values": {"infrared_active_lines": 9, "strongest_line_cm-1": 351, "its_intensity_km_per_mol": 495, "total_intensity_km_per_mol": 1546, "highest_polar_longitudinal_frequency_cm-1": 608, "lines": [{"frequency_cm-1": 68, "symmetry": "B1g", "relative_intensity": null, "raman_active": true, "kinetic_energy": "F 100%"}, {"frequency_cm-1": 167, "symmetry": "B1u (∥ c)", "relative_intensity": 0, "raman_active": false, "kinetic_energy": "Fe 36%, F 34%, Mg 31%"}, {"frequency_cm-1": 174, "symmetry": "B3u (∥ a)", "relative_intensity": 32, "raman_active": false, "kinetic_energy": "F 73%, Fe 19%"}, {"frequency_cm-1": 209, "symmetry": "B2u (∥ b)", "relative_intensity": 23, "raman_active": false, "kinetic_energy": "F 65%, Fe 35%"}, {"frequency_cm-1": 250, "symmetry": "B1g", "relative_intensity": null, "raman_active": true, "kinetic_energy": "F 100%"}, {"frequency_cm-1": 256, "symmetry": "B2g", "relative_intensity": null, "raman_active": true, "kinetic_energy": "F 100%", "motion": "stretches Mg–F"}, {"frequency_cm-1": 289, "symmetry": "B3g", "relative_intensity": null, "raman_active": true, "kinetic_energy": "F 100%", "motion": "stretches Fe–F"}, {"frequency_cm-1": 340, "symmetry": "B3u (∥ a)", "relative_intensity": 0, "raman_active": false, "kinetic_energy": "Mg 52%, Fe 41%"}, {"frequency_cm-1": 351, "symmetry": "B1u (∥ c)", "relative_intensity": 100, "raman_active": false, "kinetic_energy": "F 54%, Mg 24%, Fe 22%", "motion": "stretches Fe–F"}, {"frequency_cm-1": 360, "symmetry": "B2u (∥ b)", "relative_intensity": 0, "raman_active": false, "kinetic_energy": "Mg 44%, F 28%, Fe 28%"}, {"frequency_cm-1": 380, "symmetry": "Ag", "relative_intensity": null, "raman_active": true, "kinetic_energy": "F 100%", "motion": "stretches Fe–F and Mg–F"}, {"frequency_cm-1": 387, "symmetry": "B1u (∥ c)", "relative_intensity": 5, "raman_active": false, "kinetic_energy": "F 64%, Mg 30%", "motion": "stretches Mg–F"}, {"frequency_cm-1": 408, "symmetry": "B3u (∥ a)", "relative_intensity": 78, "raman_active": false, "kinetic_energy": "F 70%, Mg 25%", "motion": "stretches Mg–F and Fe–F"}, {"frequency_cm-1": 476, "symmetry": "B2u (∥ b)", "relative_intensity": 73, "raman_active": false, "kinetic_energy": "F 58%, Mg 41%", "motion": "stretches Mg–F"}, {"frequency_cm-1": 512, "symmetry": "Ag", "relative_intensity": null, "raman_active": true, "kinetic_energy": "F 100%", "motion": "stretches Fe–F and Mg–F"}]}, "structure": {"cell": {"a": 6.608, "b": 6.663, "c": 3.155}, "sites": [["Mg", "2a", 0, 0, 0], ["Fe", "2c", 0.5, 0, 0.5], ["F", "4h", 0.1928, 0, 0.5], ["F", "4i", 0, 0.2935, 0]], "relaxed_in": "r²SCAN+U (U = 2.5 eV on Fe)", "starting_structure": "a calculated one from the Open Quantum Materials Database"}, "ground_state": {"method": "r²SCAN+U", "program": "dft", "energy_above_hull_meV_per_atom": 13, "magnetic_order": "antiferromagnetic", "kind_of_order_is_decided_in_this_method": false}, "notes_on_the_results": {"notes": ["The Born charges, as means over directions and each element's atoms, are 2.12 for Mg, 2.18 for Fe and −1.07 for F. A line's dipole needn't follow from the mean Born charges, since their principal values run from −1.47 to −0.73 for F.", "The remaining notes are on the crystal's structure and ground state.", "The magnetic order is undecided, since the lowest states are too close to rank with confidence.", "The gap depends on the order: in r²SCAN+U and on the same k-points, another state, with a net moment of 4.0 μB per formula unit, has a gap that is 0.19 eV narrower."]}, "run_times": {"this_property": ["r²SCAN+U finite-difference Γ-point phonons with their ground state (12 atoms, 72 k-points, spin-polarised): 1.7 min on 16 vCPUs (AMD EPYC).", "r²SCAN+U single point with Berry-phase polarisation, 7 runs (12 atoms, 105 k-points, spin-polarised): 10 to 39 s each on 4 vCPUs, summing to 2.7 min.", "r²SCAN+U single point with Berry-phase polarisation, 6 runs (12 atoms, 105 k-points, spin-polarised): 11 to 21 s each on 16 vCPUs, summing to 1.7 min.", "HSE06 single point (12 atoms, 18 k-points, spin-polarised): 85 s on 16 vCPUs (Intel Xeon).", "HSE06 DFPT permittivity and Born charges with their ground state (12 atoms, 18 k-points, further k-points of its own for the field's response, spin-polarised): 1.7 min on 16 vCPUs (AMD EPYC).", "Together these used 1.9 vCPU-hours."]}}